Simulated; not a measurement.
{"material": "amorphous Ti₀.₉Sn₀.₁O₂ on 3C-SiC", "family": "amorphous insulators on silicon, germanium and other cubic channels", "design": {"channel": "3C-SiC", "host": "Ti", "guest": "Sn", "share": 0.1, "nitrogen": 0}, "what": "one cell of amorphous Ti₀.₉Sn₀.₁O₂", "formula": "Sn4Ti31O70", "method": "Quenched from the melt with the learned potential PET-MAD, which also gave the vibrations, and relaxed with its cell in r²SCAN (our DFT code). The gap with vibrations is from one snapshot, so its difference from the gap at rest is noisy. A gap is at Γ. It passes over one filled level for every 20 anions, and up to as many empty ones that are spread over fewer than ten atoms. Our DFT code is version 0.2.0, and VASP is version 6.6.1, in our patched build r10. PET-MAD gives forces in two ways, as the gradient of its energy and by a quicker direct prediction, which needn't agree with it. This cell was quenched with the gradient, and the glasses in the method's own check against measurements with the direct forces. The optical permittivity is from r²SCAN in VASP.", "check_against_measurements": {"summary": "This method failed its check, against internal photoemission from one group on 12 channels and photoemission from seven groups on silicon. Between channels, a change in the insulator's conduction edge over the channel's valence edge was 0.68 eV off (root mean square), where 0.5 was allowed and predicting no change gives 0.70. A change of insulator was 0.69 eV off for electrons, against 0.64, and 0.87 for holes, against 0.92. Without silica, both were about twice as far off as predicting no change. Against internal photoemission, the conduction edges of insulators other than silica lay 0.5 eV too low on silicon, on average, and 0.5 eV too high on germanium. Barriers for holes were 0.7 eV too high on average, and Al₂O₃'s and HfO₂'s on silicon 0.9 to 2.3 eV too high. Nine of the alloy channels weren't compared, SiGe among them. The channel's gap, which the barrier for electrons subtracts, is unchecked, as are the density, the permittivity and the bonds.", "properties": {}}, "caveats": ["By our own rule, a cell is partly crystallised if its cations' strongest Bragg peak is over half a perfect crystal's. Glassy ones have 0.15 to 0.4 of it, and some lie between.", "The hybrid's gaps of these glasses can miss those of real films by about 2 eV either way. Silica's is 9.9 eV against a measured 8.9 (Afanas'ev and Stesmans, 2000)."], "quench_ps": 15.0, "partly_crystallised": false, "density_g_cm3": 3.482, "optical_permittivity_zz": 4.451, "gap_ev": {"r2scan": 3.192, "hse06": 4.379, "dielectric_dependent_pbe0": 4.903, "dielectric_dependent_pbe0_with_vibrations": 4.79}, "cations": {"Sn": {"anions_around": 5.25, "median_bond_angstrom": 2.005}, "Ti": {"anions_around": 5.129, "median_bond_angstrom": 1.877}}, "largest_force_left_ev_angstrom": 0.047, "structure_from_learned_potential": {"lattice_angstrom": [[11.394, 0.0, 0.0], [0.0, 11.394, 0.0], [0.0, 0.0, 11.394]], "sites_fractional": [["Ti", 0.0375, 0.1608, 0.7506], ["O", 0.9104, 0.3934, 0.297], ["O", 0.59, 0.5219, 0.7759], ["Ti", 0.7639, 0.1891, 0.6105], ["O", 0.8163, 0.6007, 0.6643], ["O", 0.4481, 0.123, 0.3216], ["O", 0.0476, 0.2035, 0.3747], ["O", 0.0549, 0.089, 0.1185], ["O", 0.9006, 0.1319, 0.6684], ["O", 0.2212, 0.0591, 0.2681], ["O", 0.8737, 0.6681, 0.1028], ["O", 0.2637, 0.2076, 0.4861], ["O", 0.4687, 0.6365, 0.3791], ["O", 0.0557, 0.0462, 0.8569], ["Ti", 0.7462, 0.3455, 0.3224], ["Sn", 0.6549, 0.3586, 0.795], ["Ti", 0.7399, 0.737, 0.1993], ["O", 0.2683, 0.4009, 0.6677], ["Ti", 0.3435, 0.4194, 0.1522], ["Ti", 0.7519, 0.985, 0.2042], ["O", 0.6447, 0.2595, 0.2389], ["Ti", 0.2834, 0.0464, 0.5801], ["Ti", 0.4314, 0.6843, 0.2183], ["O", 0.6216, 0.0273, 0.2842], ["O", 0.1396, 0.4204, 0.4351], ["O", 0.0404, 0.5593, 0.7242], ["O", 0.4066, 0.3714, 0.3539], ["Ti", 0.2284, 0.9065, 0.3079], ["O", 0.8029, 0.9793, 0.8874], ["O", 0.4575, 0.2719, 0.1239], ["O", 0.7347, 0.3442, 0.6365], ["O", 0.9586, 0.439, 0.0568], ["Ti", 0.0457, 0.7218, 0.1132], ["Ti", 0.357, 0.8064, 0.7418], ["O", 0.7539, 0.8633, 0.0853], ["Ti", 0.53, 0.1223, 0.1713], ["O", 0.9092, 0.4856, 0.5057], ["O", 0.5227, 0.8778, 0.4589], ["O", 0.1495, 0.6893, 0.4216], ["Ti", 0.4851, 0.7398, 0.5236], ["Sn", 0.7985, 0.6188, 0.4764], ["O", 0.2333, 0.9373, 0.0095], ["Sn", 0.3034, 0.2176, 0.3209], ["Ti", 0.1815, 0.3187, 0.5752], ["Ti", 0.2799, 0.6188, 0.9511], ["Ti", 0.5441, 0.0351, 0.4436], ["O", 0.6469, 0.3382, 0.9699], ["Ti", 0.4971, 0.4791, 0.4206], ["O", 0.7659, 0.8518, 0.2998], ["O", 0.9492, 0.7712, 0.837], ["Ti", 0.7419, 0.1174, 0.9289], ["Ti", 0.8894, 0.5157, 0.1764], ["Ti", 0.0708, 0.7183, 0.7598], ["Ti", 0.3785, 0.882, 0.0291], ["O", 0.0779, 0.8135, 0.6338], ["O", 0.6474, 0.6741, 0.5422], ["O", 0.1432, 0.8051, 0.2025], ["O", 0.3662, 0.7077, 0.0567], ["O", 0.9113, 0.7516, 0.4767], ["O", 0.1697, 0.1569, 0.6613], ["O", 0.2308, 0.3168, 0.2028], ["O", 0.9855, 0.8625, 0.037], ["O", 0.0166, 0.33, 0.6082], ["O", 0.7182, 0.7445, 0.872], ["O", 0.4521, 0.0114, 0.0941], ["O", 0.3663, 0.8279, 0.2529], ["O", 0.0516, 0.2937, 0.8436], ["O", 0.2872, 0.471, 0.0163], ["Ti", 0.9329, 0.3439, 0.9331], ["O", 0.8707, 0.0734, 0.2575], ["O", 0.4335, 0.0762, 0.5524], ["O", 0.3417, 0.7436, 0.5869], ["O", 0.0508, 0.934, 0.3628], ["O", 0.6918, 0.1789, 0.7857], ["O", 0.6666, 0.093, 0.5278], ["O", 0.1229, 0.6492, 0.9998], ["O", 0.8653, 0.2064, 0.9697], ["O", 0.793, 0.616, 0.3024], ["O", 0.2222, 0.7403, 0.8212], ["O", 0.8227, 0.2588, 0.4493], ["O", 0.522, 0.7687, 0.6917], ["O", 0.4292, 0.8583, 0.8871], ["O", 0.2443, 0.9353, 0.4691], ["Ti", 0.158, 0.5551, 0.3389], ["Ti", 0.9201, 0.4721, 0.6764], ["O", 0.3677, 0.5778, 0.8229], ["O", 0.74, 0.4411, 0.1717], ["O", 0.4623, 0.5039, 0.5703], ["O", 0.4975, 0.4955, 0.1534], ["Ti", 0.5973, 0.3733, 0.1142], ["O", 0.5794, 0.7206, 0.1825], ["Ti", 0.0831, 0.9879, 0.0027], ["Ti", 0.416, 0.4609, 0.7216], ["Ti", 0.0288, 0.0764, 0.2791], ["Sn", 0.6631, 0.6694, 0.7277], ["O", 0.6576, 0.4456, 0.4089], ["O", 0.0398, 0.5834, 0.2336], ["O", 0.8408, 0.4175, 0.821], ["O", 0.291, 0.5591, 0.2456], ["Ti", 0.8316, 0.8306, 0.9371], ["O", 0.4819, 0.3281, 0.7656], ["O", 0.304, 0.9496, 0.706], ["Ti", 0.0525, 0.8079, 0.4774], ["Ti", 0.9696, 0.3327, 0.4361], ["O", 0.6723, 0.0893, 0.0751]]}, "structure_after_r2scan": {"lattice_angstrom": [[11.638, 0.028, 0.009], [0.028, 11.067, -0.091], [0.009, -0.091, 11.4]], "sites_fractional": [["Ti", 0.0341, 0.156, 0.7463], ["O", 0.9073, 0.3912, 0.2968], ["O", 0.5897, 0.5222, 0.7716], ["Ti", 0.7667, 0.1851, 0.6014], ["O", 0.8167, 0.6063, 0.6656], ["O", 0.4457, 0.1211, 0.3194], ["O", 0.0514, 0.2066, 0.3717], ["O", 0.0603, 0.0965, 0.1155], ["O", 0.8998, 0.126, 0.6633], ["O", 0.2198, 0.0525, 0.2692], ["O", 0.8751, 0.6701, 0.105], ["O", 0.2614, 0.2121, 0.487], ["O", 0.4708, 0.6333, 0.3789], ["O", 0.0537, 0.041, 0.8531], ["Ti", 0.7466, 0.3431, 0.3199], ["Sn", 0.651, 0.3554, 0.7934], ["Ti", 0.7422, 0.7405, 0.2034], ["O", 0.2693, 0.4077, 0.6664], ["Ti", 0.3449, 0.4144, 0.1526], ["Ti", 0.7532, 0.9925, 0.2051], ["O", 0.6439, 0.2603, 0.2344], ["Ti", 0.2837, 0.0469, 0.5857], ["Ti", 0.4399, 0.68, 0.2176], ["O", 0.622, 0.0305, 0.2845], ["O", 0.137, 0.4285, 0.4368], ["O", 0.0407, 0.5579, 0.7187], ["O", 0.4033, 0.3687, 0.3499], ["Ti", 0.2294, 0.8955, 0.3127], ["O", 0.8076, 0.9701, 0.8848], ["O", 0.4615, 0.2757, 0.1219], ["O", 0.732, 0.341, 0.6361], ["O", 0.956, 0.4383, 0.0566], ["Ti", 0.0469, 0.7195, 0.1134], ["Ti", 0.3571, 0.7976, 0.7437], ["O", 0.7574, 0.8655, 0.0888], ["Ti", 0.5308, 0.1222, 0.1713], ["O", 0.9046, 0.4853, 0.5071], ["O", 0.5158, 0.8755, 0.4568], ["O", 0.1556, 0.7059, 0.4163], ["Ti", 0.4856, 0.7348, 0.526], ["Sn", 0.8011, 0.6261, 0.4802], ["O", 0.2307, 0.935, 0.0063], ["Sn", 0.2996, 0.2114, 0.3218], ["Ti", 0.179, 0.3249, 0.5753], ["Ti", 0.2815, 0.6165, 0.9516], ["Ti", 0.5383, 0.0358, 0.4431], ["O", 0.6422, 0.3511, 0.9689], ["Ti", 0.4983, 0.4732, 0.4182], ["O", 0.7689, 0.8587, 0.3038], ["O", 0.9527, 0.7622, 0.8441], ["Ti", 0.7405, 0.109, 0.9266], ["Ti", 0.8901, 0.5147, 0.1796], ["Ti", 0.0723, 0.7196, 0.7585], ["Ti", 0.3745, 0.882, 0.0278], ["O", 0.0774, 0.8247, 0.6397], ["O", 0.6509, 0.681, 0.5428], ["O", 0.1433, 0.8063, 0.2008], ["O", 0.3672, 0.7058, 0.0591], ["O", 0.9175, 0.7547, 0.4793], ["O", 0.1671, 0.1581, 0.6612], ["O", 0.2347, 0.3098, 0.1983], ["O", 0.9868, 0.8643, 0.0411], ["O", 0.0146, 0.3302, 0.6057], ["O", 0.7209, 0.7362, 0.8768], ["O", 0.4499, 0.0112, 0.0939], ["O", 0.3646, 0.8245, 0.2585], ["O", 0.0437, 0.2932, 0.8398], ["O", 0.2983, 0.4653, 0.0115], ["Ti", 0.927, 0.3424, 0.9311], ["O", 0.8737, 0.0818, 0.2501], ["O", 0.4308, 0.0811, 0.5513], ["O", 0.3442, 0.7348, 0.5884], ["O", 0.0465, 0.9382, 0.365], ["O", 0.6909, 0.1738, 0.7877], ["O", 0.6629, 0.0896, 0.5267], ["O", 0.1279, 0.6433, 0.0033], ["O", 0.859, 0.2039, 0.9699], ["O", 0.7965, 0.619, 0.3067], ["O", 0.2188, 0.737, 0.8214], ["O", 0.8245, 0.2529, 0.4474], ["O", 0.521, 0.7682, 0.6931], ["O", 0.4277, 0.8548, 0.8879], ["O", 0.2376, 0.9368, 0.4754], ["Ti", 0.1591, 0.561, 0.3377], ["Ti", 0.9181, 0.4719, 0.6784], ["O", 0.3737, 0.5882, 0.82], ["O", 0.7395, 0.4446, 0.1721], ["O", 0.4673, 0.5042, 0.5686], ["O", 0.4947, 0.5038, 0.1616], ["Ti", 0.5974, 0.3809, 0.1149], ["O", 0.5827, 0.7277, 0.1881], ["Ti", 0.0839, 0.9884, 0.0008], ["Ti", 0.417, 0.4627, 0.7189], ["Ti", 0.0306, 0.0769, 0.2747], ["Sn", 0.6635, 0.6721, 0.7276], ["O", 0.657, 0.4415, 0.4082], ["O", 0.0388, 0.5845, 0.2356], ["O", 0.8384, 0.4192, 0.82], ["O", 0.2878, 0.5577, 0.2452], ["Ti", 0.8356, 0.8207, 0.9421], ["O", 0.4805, 0.3266, 0.7641], ["O", 0.3075, 0.9466, 0.7079], ["Ti", 0.0536, 0.8185, 0.482], ["Ti", 0.9666, 0.3322, 0.4373], ["O", 0.669, 0.0872, 0.0721]]}, "run_times": ["r²SCAN and HSE06 on the channel's crystal in our DFT code (8 atoms): 9 s on 16 vCPUs (AMD EPYC).", "melt and quench of the insulator on the channel with PET-MAD, 10 runs (234 atoms): 547 to 1,617 s each on 16 vCPUs (AMD EPYC, Intel Xeon).", "r²SCAN relaxation of the stack in our DFT code, 10 runs (234 atoms): 91 to 349 s each on 16 vCPUs (AMD EPYC, Intel Xeon).", "melt, quench and vibrations of the glass with PET-MAD, on its energy's gradient, 6 runs (105 atoms): 10,091 to 10,560 s each on 4 vCPUs (AMD EPYC).", "r²SCAN relaxation of the glass in our DFT code, 6 runs (105 atoms): 224 to 748 s each on 16 vCPUs (AMD EPYC, Intel Xeon).", "levels of the glass in our DFT code, once with HSE06 and twice with dielectric-dependent PBE0, 6 runs (105 atoms): 356 to 1,175 s each on 16 vCPUs (AMD EPYC, Intel Xeon)."]}